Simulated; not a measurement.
{"formula": "ZrGeTe4", "space_group": "Cmc2_1", "property": "the gap and the moments in a hybrid functional", "method": {"name": "a hybrid functional, starting from the crystal as relaxed in r²SCAN+rVV10", "program": "dft", "settings": {"hybrid": "r2SCANh"}, "run_in": "r²SCANh", "as_run": ["The DFT code calculated the crystal as relaxed in r²SCAN+rVV10, with no atom moved, in r²SCANh, which has 10% exact exchange at every range, with the rest of exchange and correlation from r²SCAN."], "in_general": "Bands and any moments are made self-consistent in the hybrid from the ground state's magnetic order, with atoms held and without spin–orbit coupling. The less a crystal screens, the more exact exchange it needs. In our tests against 125 nonmagnetic solids' measured gaps, HSE06 was mostly nearer where PBE0 gave under 5 eV, which averaged 0.5 too wide. PBE0 was nearer above. Beyond 6.5 eV both fell short. The DFT code gives the levels and the moments, and our own scripts find the band edges among them.", "caveats": ["Spin–orbit coupling, which is left out, may narrow this gap. In our tests on 257 tellurides, pooled over methods from PBE and r²SCAN to hybrids and G₀W₀, it took 0.2 eV off the gap in the median, and up to 0.6."]}, "notes": ["The DFT code calculated the crystal as relaxed in r²SCAN+rVV10, with no atom moved, in r²SCANh, which has 10% exact exchange at every range, with the rest of exchange and correlation from r²SCAN."], "structure": {"cell": {"a": 4.007, "b": 16.194, "c": 11.078}, "sites": [["Zr", "4a", 0, 0.1529, 0], ["Ge", "4a", 0, 0.2716, 0.1911], ["Te", "4a", 0, 0.1208, 0.7264], ["Te", "4a", 0, 0.2217, 0.4233], ["Te", "4a", 0, 0.3994, 0.6859], ["Te", "4a", 0, 0.4815, 0.4698]], "relaxed_in": "r²SCAN+rVV10", "starting_structure": "a measured one from the Crystallography Open Database"}, "values": {"band_gap_by_r²SCANh_in_eV": 0.87}, "notes_on_the_results": {"notes": ["Band gap (r²SCANh): 0.87 eV, indirect, from the zone-boundary point k = (0, 1, 0) to the zone-boundary point k = (0, 0, 0.5). The least direct gap is 0.97 eV, at the zone-boundary point k = (0, 1, 0). Spin–orbit coupling, which is left out, may narrow this gap. In our tests on 257 tellurides, pooled over methods from PBE and r²SCAN to hybrids and G₀W₀, it took 0.2 eV off the gap in the median, and up to 0.6. r²SCAN+rVV10's own gap is 0.46 eV, and its least direct gap is 0.55 eV. Here k is in the reciprocal axes of the conventional cell."]}, "run_times": {"this_calculation": ["r²SCANh single point (12 atoms, 81 k-points): 19 s on 32 vCPUs (AMD EPYC).", "r²SCANh single point with band energies (12 atoms, 81 k-points, bands at 5 k-points): 55 s on 32 vCPUs (AMD EPYC).", "Together these used 39 vCPU-minutes."]}}